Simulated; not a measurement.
{"material": "amorphous Tb₂O₃ on 4H-SiC", "family": "amorphous insulators on GaN and silicon carbide", "design": {"channel": "4H-SiC", "host": "Tb", "guest": null, "share": 0.1, "nitrogen": 0}, "what": "one periodic stack of amorphous Tb₂O₃ and 4H-SiC(0001), with two interfaces", "formula": "Tb36C120H24O66Si120", "method": "Quenched from the melt with the learned potential PET-MAD, and partly relaxed in r²SCAN (our DFT code) with the channel's inner planes held. The barriers use this stack's line-up, HSE06 edges for the channel, and dielectric-dependent PBE0 edges for the vibrating glass. The channel is two mirrored halves, whose backs are capped with hydrogen and face each other across a gap.", "check_against_measurements": {"summary": "Barriers for holes were compared with 18 photoemission values from three groups, mostly of simple oxides on GaN. A change of insulator within one group's values was 0.63 eV off, against 1.03 eV for predicting no change, but among the metal oxides alone it was hardly better than predicting no change. Barriers for electrons failed the same check (1.6 eV off, no better than no change), and oxynitrides, the interface's own dipole and the other properties are unchecked.", "properties": {"barrier for holes": {"bar": "missed, with an error in a change of 0.63 eV, where 0.5 was allowed and predicting no change gives 1.03", "least_change_taken_as_resolved": "0.65 eV"}}, "failed": {"barrier for electrons": "an error in a change of 1.63 eV, against a bar of 0.50 and 1.60 for predicting no change"}}, "known_limit": "Against 12 measured cases on GaN and SiC, ten of this method's conduction edges were within about 0.8 eV, as often high as low. MgO's was about 3 eV too low, and that of an oxide of Al and Ti 1.5 eV too high. So a change in the barrier for electrons between insulators was no better than predicting none. Where our DFT code holds a lanthanide's 4f shell in the core, it uses pslibrary's PAW files with an added f projector. That projector was set by agreement with VASP, so a repeat in VASP isn't wholly independent.", "caveats": ["The learned potential treated Tb as Y. DFT has Tb with its 4f shell in the core, so the edges leave out any 4f levels.", "By our own rule, a cell is partly crystallised if its cations' strongest Bragg peak is over half a perfect crystal's. Glassy ones have 0.15 to 0.4 of it, and some lie between.", "The hybrid's gaps of these glasses can miss those of real films by about 2 eV either way. Silica's is 9.9 eV against a measured 8.9 (Afanas'ev and Stesmans, 2000), and MgO's barriers on GaN are 2.3 eV for holes and 0.1 for electrons, against a measured 1.2 and 2.8 (Supardan and colleagues, 2019)."], "caution": "Some of these results are doubtful; see the notes after them.", "quench_ps": 13.8, "partly_crystallised": false, "strongest_bragg_peak_of_the_cations": 0.352, "barriers_ev": {"electrons": -1.066, "holes": 3.089}, "r2scan_gap_at_one_k_point_ev": 1.717, "largest_force_left_ev_angstrom": 0.12, "structure_from_learned_potential": {"lattice_angstrom": [[9.228, 5.328, 0.0], [-9.228, 5.328, 0.0], [0.0, 0.0, 47.099]], "sites_fractional": [["Si", 0.0009, 0.4986, 0.5828], ["Si", 0.1678, 0.838, 0.5827], ["Si", 0.9912, 0.9944, 0.5825], ["Si", 0.1665, 0.3323, 0.584], ["Si", 0.3322, 0.6683, 0.5826], ["Si", 0.3356, 0.1718, 0.5819], ["Si", 0.5041, 0.5048, 0.5828], ["Si", 0.6618, 0.8389, 0.5806], ["Si", 0.4975, 0.004, 0.582], ["Si", 0.6684, 0.3332, 0.5828], ["Si", 0.8418, 0.6661, 0.5805], ["Si", 0.8308, 0.1666, 0.5817], ["C", 0.1653, 0.6684, 0.5694], ["C", 0.3319, 0.0033, 0.5686], ["C", 0.1632, 0.1644, 0.5697], ["C", 0.3343, 0.5004, 0.5698], ["C", 0.4956, 0.8349, 0.5679], ["C", 0.5026, 0.3377, 0.5688], ["C", 0.6714, 0.6715, 0.5696], ["C", 0.831, 0.0011, 0.568], ["C", 0.6661, 0.1677, 0.5682], ["C", 0.8349, 0.4978, 0.5683], ["C", 0.0017, 0.8351, 0.5679], ["C", 0.0009, 0.3331, 0.5691], ["Si", 0.1663, 0.667, 0.529], ["Si", 0.3329, 0.0004, 0.5286], ["Si", 0.1658, 0.1662, 0.5292], ["Si", 0.3332, 0.4996, 0.5292], ["Si", 0.4989, 0.8336, 0.5283], ["Si", 0.5004, 0.3341, 0.5288], ["Si", 0.6673, 0.6673, 0.5287], ["Si", 0.8331, 0.0004, 0.5282], ["Si", 0.6665, 0.167, 0.5285], ["Si", 0.8337, 0.4991, 0.5284], ["Si", 0.0007, 0.834, 0.5283], ["Si", 0.0003, 0.3334, 0.5289], ["C", 0.1667, 0.5, 0.5151], ["C", 0.3333, 0.8333, 0.5151], ["C", 0.1667, 1.0, 0.5151], ["C", 0.3333, 0.3333, 0.5151], ["C", 0.5, 0.6667, 0.5151], ["C", 0.5, 0.1667, 0.5151], ["C", 0.6667, 0.5, 0.5151], ["C", 0.8333, 0.8333, 0.5151], ["C", 0.6667, 1.0, 0.5151], ["C", 0.8333, 0.3333, 0.5151], ["C", 0.0, 0.6667, 0.5151], ["C", 0.0, 0.1667, 0.5151], ["Si", 0.1667, 0.5, 0.4749], ["Si", 0.3333, 0.8333, 0.4749], ["Si", 0.1667, 1.0, 0.4749], ["Si", 0.3333, 0.3333, 0.4749], ["Si", 0.5, 0.6667, 0.4749], ["Si", 0.5, 0.1667, 0.4749], ["Si", 0.6667, 0.5, 0.4749], ["Si", 0.8333, 0.8333, 0.4749], ["Si", 0.6667, 1.0, 0.4749], ["Si", 0.8333, 0.3333, 0.4749], ["Si", 0.0, 0.6667, 0.4749], ["Si", 0.0, 0.1667, 0.4749], ["C", 0.1667, 0.6667, 0.4615], ["C", 0.3333, 0.0, 0.4615], ["C", 0.1667, 0.1667, 0.4615], ["C", 0.3333, 0.5, 0.4615], ["C", 0.5, 0.8333, 0.4615], ["C", 0.5, 0.3333, 0.4615], ["C", 0.6667, 0.6667, 0.4615], ["C", 0.8333, 0.0, 0.4615], ["C", 0.6667, 0.1667, 0.4615], ["C", 0.8333, 0.5, 0.4615], ["C", 0.0, 0.8333, 0.4615], ["C", 0.0, 0.3333, 0.4615], ["Si", 0.1667, 0.6667, 0.4215], ["Si", 0.3333, 0.0, 0.4215], ["Si", 0.1667, 0.1667, 0.4215], ["Si", 0.3333, 0.5, 0.4215], ["Si", 0.5, 0.8333, 0.4215], ["Si", 0.5, 0.3333, 0.4215], ["Si", 0.6667, 0.6667, 0.4215], ["Si", 0.8333, 0.0, 0.4215], ["Si", 0.6667, 0.1667, 0.4215], ["Si", 0.8333, 0.5, 0.4215], ["Si", 0.0, 0.8333, 0.4215], ["Si", 0.0, 0.3333, 0.4215], ["C", 1.0, 0.5, 0.4082], ["C", 0.1667, 0.8333, 0.4082], ["C", 0.0, 0.0, 0.4082], ["C", 0.1667, 0.3333, 0.4082], ["C", 0.3333, 0.6667, 0.4082], ["C", 0.3333, 0.1667, 0.4082], ["C", 0.5, 0.5, 0.4082], ["C", 0.6667, 0.8333, 0.4082], ["C", 0.5, 1.0, 0.4082], ["C", 0.6667, 0.3333, 0.4082], ["C", 0.8333, 0.6667, 0.4082], ["C", 0.8333, 0.1667, 0.4082], ["Si", 1.0, 0.5, 0.368], ["Si", 0.1667, 0.8333, 0.368], ["Si", 0.0, 0.0, 0.368], ["Si", 0.1667, 0.3333, 0.368], ["Si", 0.3333, 0.6667, 0.368], ["Si", 0.3333, 0.1667, 0.368], ["Si", 0.5, 0.5, 0.368], ["Si", 0.6667, 0.8333, 0.368], ["Si", 0.5, 1.0, 0.368], ["Si", 0.6667, 0.3333, 0.368], ["Si", 0.8333, 0.6667, 0.368], ["Si", 0.8333, 0.1667, 0.368], ["C", 0.1667, 0.6667, 0.3546], ["C", 0.3333, 0.0, 0.3546], ["C", 0.1667, 0.1667, 0.3546], ["C", 0.3333, 0.5, 0.3546], ["C", 0.5, 0.8333, 0.3546], ["C", 0.5, 0.3333, 0.3546], ["C", 0.6667, 0.6667, 0.3546], ["C", 0.8333, 0.0, 0.3546], ["C", 0.6667, 0.1667, 0.3546], ["C", 0.8333, 0.5, 0.3546], ["C", 0.0, 0.8333, 0.3546], ["C", 0.0, 0.3333, 0.3546], ["H", 0.1667, 0.6667, 0.3319], ["H", 0.3333, 0.0, 0.3319], ["H", 0.1667, 0.1667, 0.3319], ["H", 0.3333, 0.5, 0.3319], ["H", 0.5, 0.8333, 0.3319], ["H", 0.5, 0.3333, 0.3319], ["H", 0.6667, 0.6667, 0.3319], ["H", 0.8333, 0.0, 0.3319], ["H", 0.6667, 0.1667, 0.3319], ["H", 0.8333, 0.5, 0.3319], ["H", 0.0, 0.8333, 0.3319], ["H", 0.0, 0.3333, 0.3319], ["Si", 0.0076, 0.5042, 0.9999], ["Si", 0.1722, 0.8383, 0.9998], ["Si", 0.0015, 0.0041, 0.9994], ["Si", 0.1675, 0.3342, 0.0002], ["Si", 0.3382, 0.678, 0.9997], ["Si", 0.3391, 0.1667, 0.9999], ["Si", 0.495, 0.4999, 0.0004], ["Si", 0.669, 0.835, 0.9987], ["Si", 0.5064, 0.0052, 0.9988], ["Si", 0.6706, 0.3403, 0.9993], ["Si", 0.8358, 0.6676, 0.0011], ["Si", 0.8367, 0.1705, 0.0003], ["C", 0.17, 0.6718, 0.0135], ["C", 0.3382, 0.0016, 0.0135], ["C", 0.17, 0.1682, 0.0129], ["C", 0.3313, 0.5047, 0.0131], ["C", 0.5057, 0.8385, 0.0131], ["C", 0.5022, 0.3359, 0.0133], ["C", 0.6667, 0.6672, 0.0129], ["C", 0.835, 0.0021, 0.013], ["C", 0.6704, 0.1724, 0.0127], ["C", 0.8387, 0.5027, 0.0135], ["C", 0.0031, 0.8375, 0.0127], ["C", 0.0027, 0.3353, 0.0137], ["Si", 0.1673, 0.6676, 0.0534], ["Si", 0.3343, 0.0001, 0.0533], ["Si", 0.1671, 0.1667, 0.0532], ["Si", 0.3327, 0.501, 0.0533], ["Si", 0.5011, 0.8343, 0.0531], ["Si", 0.5005, 0.3336, 0.0533], ["Si", 0.6664, 0.6669, 0.0532], ["Si", 0.8334, 0.0002, 0.0532], ["Si", 0.667, 0.1676, 0.053], ["Si", 0.8342, 0.5001, 0.0534], ["Si", 0.0008, 0.8343, 0.0532], ["Si", 0.0004, 0.3336, 0.0535], ["C", 0.1667, 0.5, 0.0667], ["C", 0.3333, 0.8333, 0.0667], ["C", 0.1667, 1.0, 0.0667], ["C", 0.3333, 0.3333, 0.0667], ["C", 0.5, 0.6667, 0.0667], ["C", 0.5, 0.1667, 0.0667], ["C", 0.6667, 0.5, 0.0667], ["C", 0.8333, 0.8333, 0.0667], ["C", 0.6667, 1.0, 0.0667], ["C", 0.8333, 0.3333, 0.0667], ["C", 0.0, 0.6667, 0.0667], ["C", 0.0, 0.1667, 0.0667], ["Si", 0.1667, 0.5, 0.1069], ["Si", 0.3333, 0.8333, 0.1069], ["Si", 0.1667, 1.0, 0.1069], ["Si", 0.3333, 0.3333, 0.1069], ["Si", 0.5, 0.6667, 0.1069], ["Si", 0.5, 0.1667, 0.1069], ["Si", 0.6667, 0.5, 0.1069], ["Si", 0.8333, 0.8333, 0.1069], ["Si", 0.6667, 1.0, 0.1069], ["Si", 0.8333, 0.3333, 0.1069], ["Si", 0.0, 0.6667, 0.1069], ["Si", 0.0, 0.1667, 0.1069], ["C", 0.1667, 0.6667, 0.1203], ["C", 0.3333, 0.0, 0.1203], ["C", 0.1667, 0.1667, 0.1203], ["C", 0.3333, 0.5, 0.1203], ["C", 0.5, 0.8333, 0.1203], ["C", 0.5, 0.3333, 0.1203], ["C", 0.6667, 0.6667, 0.1203], ["C", 0.8333, 0.0, 0.1203], ["C", 0.6667, 0.1667, 0.1203], ["C", 0.8333, 0.5, 0.1203], ["C", 0.0, 0.8333, 0.1203], ["C", 0.0, 0.3333, 0.1203], ["Si", 0.1667, 0.6667, 0.1604], ["Si", 0.3333, 0.0, 0.1604], ["Si", 0.1667, 0.1667, 0.1604], ["Si", 0.3333, 0.5, 0.1604], ["Si", 0.5, 0.8333, 0.1604], ["Si", 0.5, 0.3333, 0.1604], ["Si", 0.6667, 0.6667, 0.1604], ["Si", 0.8333, 0.0, 0.1604], ["Si", 0.6667, 0.1667, 0.1604], ["Si", 0.8333, 0.5, 0.1604], ["Si", 0.0, 0.8333, 0.1604], ["Si", 0.0, 0.3333, 0.1604], ["C", 1.0, 0.5, 0.1736], ["C", 0.1667, 0.8333, 0.1736], ["C", 0.0, 0.0, 0.1736], ["C", 0.1667, 0.3333, 0.1736], ["C", 0.3333, 0.6667, 0.1736], ["C", 0.3333, 0.1667, 0.1736], ["C", 0.5, 0.5, 0.1736], ["C", 0.6667, 0.8333, 0.1736], ["C", 0.5, 1.0, 0.1736], ["C", 0.6667, 0.3333, 0.1736], ["C", 0.8333, 0.6667, 0.1736], ["C", 0.8333, 0.1667, 0.1736], ["Si", 1.0, 0.5, 0.2138], ["Si", 0.1667, 0.8333, 0.2138], ["Si", 0.0, 0.0, 0.2138], ["Si", 0.1667, 0.3333, 0.2138], ["Si", 0.3333, 0.6667, 0.2138], ["Si", 0.3333, 0.1667, 0.2138], ["Si", 0.5, 0.5, 0.2138], ["Si", 0.6667, 0.8333, 0.2138], ["Si", 0.5, 1.0, 0.2138], ["Si", 0.6667, 0.3333, 0.2138], ["Si", 0.8333, 0.6667, 0.2138], ["Si", 0.8333, 0.1667, 0.2138], ["C", 0.1667, 0.6667, 0.2272], ["C", 0.3333, 0.0, 0.2272], ["C", 0.1667, 0.1667, 0.2272], ["C", 0.3333, 0.5, 0.2272], ["C", 0.5, 0.8333, 0.2272], ["C", 0.5, 0.3333, 0.2272], ["C", 0.6667, 0.6667, 0.2272], ["C", 0.8333, 0.0, 0.2272], ["C", 0.6667, 0.1667, 0.2272], ["C", 0.8333, 0.5, 0.2272], ["C", 0.0, 0.8333, 0.2272], ["C", 0.0, 0.3333, 0.2272], ["H", 0.1667, 0.6667, 0.2499], ["H", 0.3333, 0.0, 0.2499], ["H", 0.1667, 0.1667, 0.2499], ["H", 0.3333, 0.5, 0.2499], ["H", 0.5, 0.8333, 0.2499], ["H", 0.5, 0.3333, 0.2499], ["H", 0.6667, 0.6667, 0.2499], ["H", 0.8333, 0.0, 0.2499], ["H", 0.6667, 0.1667, 0.2499], ["H", 0.8333, 0.5, 0.2499], ["H", 0.0, 0.8333, 0.2499], ["H", 0.0, 0.3333, 0.2499], ["Tb", 0.0606, 0.8656, 0.8102], ["O", 0.8623, 0.6631, 0.6153], ["O", 0.2362, 0.6052, 0.7722], ["Tb", 0.6999, 0.1673, 0.756], ["O", 0.0461, 0.4584, 0.9081], ["O", 0.7018, 0.5532, 0.6693], ["Tb", 0.8006, 0.6034, 0.8728], ["Tb", 0.7152, 0.8383, 0.767], ["O", 0.0776, 0.0417, 0.9098], ["Tb", 0.0215, 0.67, 0.6462], ["O", 0.7443, 0.1435, 0.9086], ["O", 0.6045, 0.3008, 0.7809], ["O", 0.4761, 0.4923, 0.9662], ["O", 0.1211, 0.0514, 0.8384], ["O", 0.3435, 0.6963, 0.9006], ["O", 0.5164, 0.7186, 0.7402], ["O", 0.409, 0.5017, 0.6795], ["O", 0.3672, 0.364, 0.8482], ["O", 0.1763, 0.0912, 0.7333], ["O", 0.1082, 0.8686, 0.675], ["Tb", 0.2403, 0.2201, 0.9364], ["O", 0.7125, 0.8332, 0.6764], ["O", 0.67, 0.3341, 0.6172], ["O", 0.3402, 0.7, 0.965], ["O", 0.6021, 0.9587, 0.7786], ["Tb", 0.382, 0.8406, 0.7599], ["Tb", 0.8753, 0.034, 0.6957], ["Tb", 0.4149, 0.5537, 0.8731], ["O", 0.8402, 0.0705, 0.7409], ["Tb", 0.3545, 0.8854, 0.9334], ["O", 0.4318, 0.8602, 0.6733], ["Tb", 0.2332, 0.5209, 0.9372], ["O", 0.5105, 0.0072, 0.9645], ["O", 0.0313, 0.7312, 0.8504], ["Tb", 0.5552, 0.4286, 0.822], ["O", 0.2426, 0.9395, 0.7792], ["Tb", 0.1803, 0.9821, 0.878], ["O", 0.1911, 0.5128, 0.8426], ["Tb", 0.1645, 0.2704, 0.8284], ["O", 0.3989, 0.0714, 0.896], ["O", 0.4783, 0.0606, 0.736], ["Tb", 0.2791, 0.2921, 0.7009], ["O", 0.3305, 0.6694, 0.6169], ["Tb", 0.65, 0.5311, 0.9392], ["O", 0.4962, 0.0126, 0.616], ["Tb", 0.1395, 0.6272, 0.8783], ["Tb", 0.0535, 0.8535, 0.7433], ["O", 0.8364, 0.6653, 0.9663], ["O", 0.8427, 0.1754, 0.9652], ["O", 0.1753, 0.3751, 0.7334], ["O", 0.0233, 0.5008, 0.9654], ["Tb", 0.9886, 0.3083, 0.6459], ["Tb", 0.8085, 0.0084, 0.9358], ["Tb", 0.6162, 0.6269, 0.7037], ["Tb", 0.3288, 0.9603, 0.6942], ["O", 0.962, 0.6509, 0.7847], ["O", 0.6772, 0.8407, 0.9639], ["Tb", 0.159, 0.0497, 0.6437], ["Tb", 0.0546, 0.1782, 0.7622], ["O", 0.1768, 0.8434, 0.9648], ["O", 0.3434, 0.1601, 0.9655], ["O", 0.695, 0.3857, 0.8486], ["O", 0.3435, 0.186, 0.6167], ["O", 0.6501, 0.8459, 0.6154], ["O", 0.8107, 0.7233, 0.7351], ["O", 0.9984, 0.0079, 0.9639], ["Tb", 0.7534, 0.5194, 0.7614], ["O", 0.0023, 0.4937, 0.618], ["O", 0.1654, 0.3289, 0.9649], ["O", 0.0804, 0.1726, 0.6739], ["O", 0.9593, 0.9412, 0.7788], ["O", 0.2863, 0.2906, 0.7879], ["O", 0.1615, 0.8454, 0.6177], ["Tb", 0.3875, 0.5097, 0.7623], ["O", 0.9677, 0.9704, 0.6172], ["Tb", 0.8506, 0.3504, 0.9365], ["O", 0.478, 0.4051, 0.7338], ["Tb", 0.5278, 0.3524, 0.6452], ["O", 0.6249, 0.613, 0.8536], ["O", 0.5259, 0.5208, 0.618], ["Tb", 0.9981, 0.8286, 0.9376], ["O", 0.36, 0.4291, 0.9119], ["O", 0.137, 0.7992, 0.9063], ["O", 0.8026, 0.1566, 0.675], ["Tb", 0.067, 0.5167, 0.8027], ["Tb", 0.6227, 0.22, 0.8835], ["O", 0.0143, 0.2952, 0.7969], ["Tb", 0.3312, 0.6351, 0.6596], ["O", 0.3661, 0.1726, 0.6759], ["Tb", 0.6333, 0.9967, 0.6452], ["O", 0.1965, 0.7701, 0.727], ["O", 0.8719, 0.4065, 0.7439], ["O", 0.1595, 0.3253, 0.6187], ["O", 0.101, 0.5326, 0.6762], ["O", 0.7951, 0.7214, 0.9109], ["Tb", 0.0878, 0.5228, 0.7249], ["O", 0.8243, 0.1598, 0.6165], ["Tb", 0.3846, 0.1774, 0.7615], ["Tb", 0.7247, 0.7201, 0.6374], ["O", 0.6101, 0.5943, 0.786], ["O", 0.6825, 0.3615, 0.9646], ["O", 0.7237, 0.4227, 0.9068]]}, "structure_after_r2scan": {"lattice_angstrom": [[9.228, 5.328, 0.0], [-9.228, 5.328, 0.0], [0.0, 0.0, 47.099]], "sites_fractional": [["Si", 0.9992, 0.4944, 0.5829], ["Si", 0.1631, 0.8294, 0.5836], ["Si", 0.9958, 0.9997, 0.5822], ["Si", 0.1679, 0.3359, 0.5835], ["Si", 0.3359, 0.6699, 0.5815], ["Si", 0.3305, 0.1659, 0.5816], ["Si", 0.4967, 0.4962, 0.5819], ["Si", 0.6648, 0.8357, 0.5799], ["Si", 0.4962, 0.0032, 0.582], ["Si", 0.668, 0.3327, 0.5819], ["Si", 0.8404, 0.666, 0.5803], ["Si", 0.8258, 0.1612, 0.5812], ["C", 0.1648, 0.6644, 0.5696], ["C", 0.3278, 0.9975, 0.5691], ["C", 0.1647, 0.1678, 0.5694], ["C", 0.3333, 0.5003, 0.5689], ["C", 0.4993, 0.8366, 0.5678], ["C", 0.4992, 0.3321, 0.5687], ["C", 0.6674, 0.6652, 0.5697], ["C", 0.8318, 0.9991, 0.5677], ["C", 0.664, 0.1664, 0.5679], ["C", 0.8353, 0.4981, 0.5683], ["C", 0.0014, 0.8352, 0.5684], ["C", 0.9982, 0.3293, 0.5695], ["Si", 0.166, 0.6664, 0.529], ["Si", 0.3318, 0.999, 0.5288], ["Si", 0.1661, 0.1671, 0.5289], ["Si", 0.333, 0.4995, 0.5286], ["Si", 0.4998, 0.8344, 0.5282], ["Si", 0.4996, 0.3328, 0.5285], ["Si", 0.6667, 0.6661, 0.5286], ["Si", 0.8333, 0.0001, 0.5281], ["Si", 0.666, 0.1666, 0.5283], ["Si", 0.8341, 0.4993, 0.5284], ["Si", 0.001, 0.8341, 0.5285], ["Si", 0.9998, 0.3326, 0.5289], ["C", 0.1667, 0.5, 0.5151], ["C", 0.3333, 0.8333, 0.5151], ["C", 0.1667, 1.0, 0.5151], ["C", 0.3333, 0.3333, 0.5151], ["C", 0.5, 0.6667, 0.5151], ["C", 0.5, 0.1667, 0.5151], ["C", 0.6667, 0.5, 0.5151], ["C", 0.8333, 0.8333, 0.5151], ["C", 0.6667, 1.0, 0.5151], ["C", 0.8333, 0.3333, 0.5151], ["C", 0.0, 0.6667, 0.5151], ["C", 0.0, 0.1667, 0.5151], ["Si", 0.1667, 0.5, 0.4749], ["Si", 0.3333, 0.8333, 0.4749], ["Si", 0.1667, 1.0, 0.4749], ["Si", 0.3333, 0.3333, 0.4749], ["Si", 0.5, 0.6667, 0.4749], ["Si", 0.5, 0.1667, 0.4749], ["Si", 0.6667, 0.5, 0.4749], ["Si", 0.8333, 0.8333, 0.4749], ["Si", 0.6667, 1.0, 0.4749], ["Si", 0.8333, 0.3333, 0.4749], ["Si", 0.0, 0.6667, 0.4749], ["Si", 0.0, 0.1667, 0.4749], ["C", 0.1667, 0.6667, 0.4615], ["C", 0.3333, 0.0, 0.4615], ["C", 0.1667, 0.1667, 0.4615], ["C", 0.3333, 0.5, 0.4615], ["C", 0.5, 0.8333, 0.4615], ["C", 0.5, 0.3333, 0.4615], ["C", 0.6667, 0.6667, 0.4615], ["C", 0.8333, 0.0, 0.4615], ["C", 0.6667, 0.1667, 0.4615], ["C", 0.8333, 0.5, 0.4615], ["C", 0.0, 0.8333, 0.4615], ["C", 0.0, 0.3333, 0.4615], ["Si", 0.1667, 0.6667, 0.4215], ["Si", 0.3333, 0.0, 0.4215], ["Si", 0.1667, 0.1667, 0.4215], ["Si", 0.3333, 0.5, 0.4215], ["Si", 0.5, 0.8333, 0.4215], ["Si", 0.5, 0.3333, 0.4215], ["Si", 0.6667, 0.6667, 0.4215], ["Si", 0.8333, 0.0, 0.4215], ["Si", 0.6667, 0.1667, 0.4215], ["Si", 0.8333, 0.5, 0.4215], ["Si", 0.0, 0.8333, 0.4215], ["Si", 0.0, 0.3333, 0.4215], ["C", 1.0, 0.5, 0.4082], ["C", 0.1667, 0.8333, 0.4082], ["C", 0.0, 0.0, 0.4082], ["C", 0.1667, 0.3333, 0.4082], ["C", 0.3333, 0.6667, 0.4082], ["C", 0.3333, 0.1667, 0.4082], ["C", 0.5, 0.5, 0.4082], ["C", 0.6667, 0.8333, 0.4082], ["C", 0.5, 1.0, 0.4082], ["C", 0.6667, 0.3333, 0.4082], ["C", 0.8333, 0.6667, 0.4082], ["C", 0.8333, 0.1667, 0.4082], ["Si", 1.0, 0.5, 0.368], ["Si", 0.1667, 0.8333, 0.368], ["Si", 0.0, 0.0, 0.368], ["Si", 0.1667, 0.3333, 0.368], ["Si", 0.3333, 0.6667, 0.368], ["Si", 0.3333, 0.1667, 0.368], ["Si", 0.5, 0.5, 0.368], ["Si", 0.6667, 0.8333, 0.368], ["Si", 0.5, 1.0, 0.368], ["Si", 0.6667, 0.3333, 0.368], ["Si", 0.8333, 0.6667, 0.368], ["Si", 0.8333, 0.1667, 0.368], ["C", 0.1667, 0.6667, 0.3546], ["C", 0.3333, 0.0, 0.3546], ["C", 0.1667, 0.1667, 0.3546], ["C", 0.3333, 0.5, 0.3546], ["C", 0.5, 0.8333, 0.3546], ["C", 0.5, 0.3333, 0.3546], ["C", 0.6667, 0.6667, 0.3546], ["C", 0.8333, 0.0, 0.3546], ["C", 0.6667, 0.1667, 0.3546], ["C", 0.8333, 0.5, 0.3546], ["C", 0.0, 0.8333, 0.3546], ["C", 0.0, 0.3333, 0.3546], ["H", 0.1667, 0.6667, 0.3319], ["H", 0.3333, 0.0, 0.3319], ["H", 0.1667, 0.1667, 0.3319], ["H", 0.3333, 0.5, 0.3319], ["H", 0.5, 0.8333, 0.3319], ["H", 0.5, 0.3333, 0.3319], ["H", 0.6667, 0.6667, 0.3319], ["H", 0.8333, 0.0, 0.3319], ["H", 0.6667, 0.1667, 0.3319], ["H", 0.8333, 0.5, 0.3319], ["H", 0.0, 0.8333, 0.3319], ["H", 0.0, 0.3333, 0.3319], ["Si", 0.0032, 0.5037, 0.9999], ["Si", 0.1705, 0.8362, 0.0001], ["Si", 0.9999, 0.9988, 0.9991], ["Si", 0.1648, 0.3299, 1.0], ["Si", 0.3347, 0.6738, 0.0004], ["Si", 0.3387, 0.1665, 0.9997], ["Si", 0.4955, 0.5015, 0.0001], ["Si", 0.6646, 0.8312, 0.9995], ["Si", 0.5041, 0.0025, 0.9993], ["Si", 0.6711, 0.3356, 0.9994], ["Si", 0.8287, 0.6619, 0.0009], ["Si", 0.835, 0.1663, 0.0008], ["C", 0.168, 0.6698, 0.0136], ["C", 0.3365, 0.001, 0.0134], ["C", 0.1681, 0.1647, 0.0125], ["C", 0.3294, 0.5012, 0.0129], ["C", 0.5022, 0.8356, 0.0135], ["C", 0.5024, 0.3359, 0.0126], ["C", 0.6642, 0.6658, 0.0135], ["C", 0.834, 0.9986, 0.0129], ["C", 0.669, 0.1684, 0.013], ["C", 0.8353, 0.5002, 0.0138], ["C", 0.9996, 0.8324, 0.0122], ["C", 0.0011, 0.3339, 0.0131], ["Si", 0.1669, 0.6673, 0.0535], ["Si", 0.334, 0.0, 0.0533], ["Si", 0.1666, 0.1659, 0.0531], ["Si", 0.3323, 0.5002, 0.0533], ["Si", 0.5004, 0.8338, 0.0533], ["Si", 0.5007, 0.3338, 0.053], ["Si", 0.6659, 0.6664, 0.0534], ["Si", 0.8334, 0.9994, 0.0532], ["Si", 0.6669, 0.167, 0.0532], ["Si", 0.8335, 0.4997, 0.0535], ["Si", 1.0, 0.8332, 0.0531], ["Si", 0.0002, 0.3335, 0.0533], ["C", 0.1667, 0.5, 0.0667], ["C", 0.3333, 0.8333, 0.0667], ["C", 0.1667, 1.0, 0.0667], ["C", 0.3333, 0.3333, 0.0667], ["C", 0.5, 0.6667, 0.0667], ["C", 0.5, 0.1667, 0.0667], ["C", 0.6667, 0.5, 0.0667], ["C", 0.8333, 0.8333, 0.0667], ["C", 0.6667, 1.0, 0.0667], ["C", 0.8333, 0.3333, 0.0667], ["C", 0.0, 0.6667, 0.0667], ["C", 0.0, 0.1667, 0.0667], ["Si", 0.1667, 0.5, 0.1069], ["Si", 0.3333, 0.8333, 0.1069], ["Si", 0.1667, 1.0, 0.1069], ["Si", 0.3333, 0.3333, 0.1069], ["Si", 0.5, 0.6667, 0.1069], ["Si", 0.5, 0.1667, 0.1069], ["Si", 0.6667, 0.5, 0.1069], ["Si", 0.8333, 0.8333, 0.1069], ["Si", 0.6667, 1.0, 0.1069], ["Si", 0.8333, 0.3333, 0.1069], ["Si", 0.0, 0.6667, 0.1069], ["Si", 0.0, 0.1667, 0.1069], ["C", 0.1667, 0.6667, 0.1203], ["C", 0.3333, 0.0, 0.1203], ["C", 0.1667, 0.1667, 0.1203], ["C", 0.3333, 0.5, 0.1203], ["C", 0.5, 0.8333, 0.1203], ["C", 0.5, 0.3333, 0.1203], ["C", 0.6667, 0.6667, 0.1203], ["C", 0.8333, 0.0, 0.1203], ["C", 0.6667, 0.1667, 0.1203], ["C", 0.8333, 0.5, 0.1203], ["C", 0.0, 0.8333, 0.1203], ["C", 0.0, 0.3333, 0.1203], ["Si", 0.1667, 0.6667, 0.1604], ["Si", 0.3333, 0.0, 0.1604], ["Si", 0.1667, 0.1667, 0.1604], ["Si", 0.3333, 0.5, 0.1604], ["Si", 0.5, 0.8333, 0.1604], ["Si", 0.5, 0.3333, 0.1604], ["Si", 0.6667, 0.6667, 0.1604], ["Si", 0.8333, 0.0, 0.1604], ["Si", 0.6667, 0.1667, 0.1604], ["Si", 0.8333, 0.5, 0.1604], ["Si", 0.0, 0.8333, 0.1604], ["Si", 0.0, 0.3333, 0.1604], ["C", 1.0, 0.5, 0.1736], ["C", 0.1667, 0.8333, 0.1736], ["C", 0.0, 0.0, 0.1736], ["C", 0.1667, 0.3333, 0.1736], ["C", 0.3333, 0.6667, 0.1736], ["C", 0.3333, 0.1667, 0.1736], ["C", 0.5, 0.5, 0.1736], ["C", 0.6667, 0.8333, 0.1736], ["C", 0.5, 1.0, 0.1736], ["C", 0.6667, 0.3333, 0.1736], ["C", 0.8333, 0.6667, 0.1736], ["C", 0.8333, 0.1667, 0.1736], ["Si", 1.0, 0.5, 0.2138], ["Si", 0.1667, 0.8333, 0.2138], ["Si", 0.0, 0.0, 0.2138], ["Si", 0.1667, 0.3333, 0.2138], ["Si", 0.3333, 0.6667, 0.2138], ["Si", 0.3333, 0.1667, 0.2138], ["Si", 0.5, 0.5, 0.2138], ["Si", 0.6667, 0.8333, 0.2138], ["Si", 0.5, 1.0, 0.2138], ["Si", 0.6667, 0.3333, 0.2138], ["Si", 0.8333, 0.6667, 0.2138], ["Si", 0.8333, 0.1667, 0.2138], ["C", 0.1667, 0.6667, 0.2272], ["C", 0.3333, 0.0, 0.2272], ["C", 0.1667, 0.1667, 0.2272], ["C", 0.3333, 0.5, 0.2272], ["C", 0.5, 0.8333, 0.2272], ["C", 0.5, 0.3333, 0.2272], ["C", 0.6667, 0.6667, 0.2272], ["C", 0.8333, 0.0, 0.2272], ["C", 0.6667, 0.1667, 0.2272], ["C", 0.8333, 0.5, 0.2272], ["C", 0.0, 0.8333, 0.2272], ["C", 0.0, 0.3333, 0.2272], ["H", 0.1667, 0.6667, 0.2499], ["H", 0.3333, 0.0, 0.2499], ["H", 0.1667, 0.1667, 0.2499], ["H", 0.3333, 0.5, 0.2499], ["H", 0.5, 0.8333, 0.2499], ["H", 0.5, 0.3333, 0.2499], ["H", 0.6667, 0.6667, 0.2499], ["H", 0.8333, 0.0, 0.2499], ["H", 0.6667, 0.1667, 0.2499], ["H", 0.8333, 0.5, 0.2499], ["H", 0.0, 0.8333, 0.2499], ["H", 0.0, 0.3333, 0.2499], ["Tb", 0.0606, 0.8078, 0.807], ["O", 0.8582, 0.6658, 0.6154], ["O", 0.241, 0.556, 0.7751], ["Tb", 0.6936, 0.1123, 0.7533], ["O", 0.078, 0.4181, 0.9117], ["O", 0.7221, 0.5247, 0.6676], ["Tb", 0.8081, 0.5589, 0.8716], ["Tb", 0.712, 0.7832, 0.7663], ["O", 0.0769, 0.9931, 0.908], ["Tb", 0.9748, 0.6202, 0.6488], ["O", 0.7537, 0.119, 0.9078], ["O", 0.6035, 0.244, 0.779], ["O", 0.4799, 0.5046, 0.9654], ["O", 0.1116, 0.9897, 0.8365], ["O", 0.3629, 0.6538, 0.8976], ["O", 0.5122, 0.6634, 0.7394], ["O", 0.4147, 0.4467, 0.6755], ["O", 0.3708, 0.3031, 0.8478], ["O", 0.1765, 0.0472, 0.7321], ["O", 0.0851, 0.8212, 0.682], ["Tb", 0.2129, 0.1806, 0.9362], ["O", 0.7004, 0.7843, 0.6773], ["O", 0.6721, 0.3378, 0.6163], ["O", 0.337, 0.6912, 0.9653], ["O", 0.5998, 0.906, 0.7776], ["Tb", 0.3759, 0.7855, 0.7596], ["Tb", 0.8666, 0.9899, 0.6938], ["Tb", 0.4207, 0.5016, 0.8715], ["O", 0.8365, 0.0162, 0.7396], ["Tb", 0.3509, 0.8664, 0.9356], ["O", 0.4106, 0.7903, 0.6709], ["Tb", 0.2926, 0.513, 0.9383], ["O", 0.5077, 0.003, 0.9648], ["O", 0.0438, 0.6818, 0.8491], ["Tb", 0.5594, 0.374, 0.8211], ["O", 0.2464, 0.8888, 0.7776], ["Tb", 0.1768, 0.9252, 0.8768], ["O", 0.1954, 0.4539, 0.8438], ["Tb", 0.1636, 0.2119, 0.8286], ["O", 0.396, 0.0187, 0.8945], ["O", 0.4728, 0.0042, 0.7335], ["Tb", 0.2759, 0.243, 0.7001], ["O", 0.3506, 0.681, 0.6155], ["Tb", 0.6351, 0.4869, 0.9379], ["O", 0.4919, 0.013, 0.6164], ["Tb", 0.1506, 0.579, 0.8802], ["Tb", 0.0477, 0.8068, 0.7347], ["O", 0.8143, 0.65, 0.9662], ["O", 0.8417, 0.1627, 0.9656], ["O", 0.1739, 0.3263, 0.7333], ["O", 0.0097, 0.5078, 0.9655], ["Tb", 0.9752, 0.2642, 0.6453], ["Tb", 0.806, 0.99, 0.9373], ["Tb", 0.6128, 0.5797, 0.7028], ["Tb", 0.3249, 0.9016, 0.693], ["O", 0.9494, 0.5801, 0.7868], ["O", 0.6645, 0.8304, 0.9647], ["Tb", 0.156, 0.0054, 0.6438], ["Tb", 0.0503, 0.1244, 0.7617], ["O", 0.1776, 0.843, 0.9649], ["O", 0.3462, 0.1633, 0.965], ["O", 0.7038, 0.337, 0.8474], ["O", 0.3288, 0.1695, 0.6167], ["O", 0.6632, 0.8379, 0.615], ["O", 0.8048, 0.6655, 0.7337], ["O", 0.9988, 0.9958, 0.9629], ["Tb", 0.7549, 0.4659, 0.7604], ["O", 0.998, 0.4818, 0.6182], ["O", 0.1632, 0.3174, 0.9646], ["O", 0.075, 0.1379, 0.6732], ["O", 0.9576, 0.8843, 0.7755], ["O", 0.2838, 0.2345, 0.7875], ["O", 0.147, 0.8206, 0.6191], ["Tb", 0.3846, 0.4566, 0.7627], ["O", 0.99, 0.999, 0.617], ["Tb", 0.8686, 0.3382, 0.9368], ["O", 0.4699, 0.3501, 0.7328], ["Tb", 0.5124, 0.3152, 0.6448], ["O", 0.6287, 0.5605, 0.8508], ["O", 0.4977, 0.4927, 0.6177], ["Tb", 0.9879, 0.7908, 0.9372], ["O", 0.3876, 0.3911, 0.9121], ["O", 0.1269, 0.7454, 0.907], ["O", 0.7838, 0.1078, 0.6747], ["Tb", 0.0667, 0.4622, 0.8052], ["Tb", 0.6228, 0.1787, 0.8838], ["O", 0.0136, 0.2404, 0.7972], ["Tb", 0.3052, 0.557, 0.6514], ["O", 0.3613, 0.1194, 0.675], ["Tb", 0.6073, 0.9563, 0.6441], ["O", 0.1917, 0.7131, 0.7263], ["O", 0.8645, 0.3512, 0.7407], ["O", 0.1734, 0.3509, 0.6189], ["O", 0.0841, 0.4741, 0.675], ["O", 0.789, 0.6701, 0.9089], ["Tb", 0.0815, 0.4672, 0.7223], ["O", 0.8074, 0.1433, 0.6158], ["Tb", 0.3811, 0.124, 0.7601], ["Tb", 0.6899, 0.6747, 0.6367], ["O", 0.6081, 0.5418, 0.7851], ["O", 0.6853, 0.3449, 0.9645], ["O", 0.7295, 0.3852, 0.9057]]}, "definitions": "The barrier for holes is the channel's valence edge less the insulator's, and that for electrons is the insulator's conduction edge less the channel's. By our own rule, the glass's valence edge passes over one filled level for every 20 anions, which in oxides usually puts it 0.2 to 0.7 eV under the highest, and with nitrogen can put it further. Its conduction edge passes over up to as many empty levels that are spread over fewer than ten atoms.", "notes_on_the_results": {"caveats": ["Half or more of this design's stacks partly crystallised, so its mean barriers aren't those of a wholly amorphous insulator."]}, "run_times": ["r²SCAN and HSE06 on the channel's crystal in our DFT code (8 atoms): 8 s on 16 vCPUs (Intel Xeon).", "melt, quench and vibrations of the glass with PET-MAD, 6 runs (95 atoms): 2,027 to 2,539 s each on 4 vCPUs (AMD EPYC).", "r²SCAN relaxation of the glass in our DFT code, 6 runs (95 atoms): 109 to 561 s each on 16 vCPUs (AMD EPYC, Intel Xeon).", "levels of the glass in our DFT code, once with HSE06 and twice with dielectric-dependent PBE0, 6 runs (95 atoms): 208 to 405 s each on 16 vCPUs (AMD EPYC).", "melt and quench of the insulator on the channel with PET-MAD, 10 runs (270 atoms): 824 to 5,492 s each on 16 vCPUs (AMD EPYC, Intel Xeon).", "r²SCAN relaxation of the stack in our DFT code, 10 runs (366 atoms): 248 to 428 s each on 16 vCPUs (AMD EPYC, Intel Xeon)."]}